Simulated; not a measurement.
{"formula": "Y2Rh", "space_group": "Pnma", "property": "plasma frequency and Fermi velocity", "method": {"name": "r²SCAN", "program": "The DFT code and BoltzTraP2 26.3.1", "known_error": "In our tests on 28 metals, its plasma frequencies missed the measured ones by 13% in the median and were mostly too high, most of all in the magnets Fe and FeSn, at 1.7 and 2.6 times the measured."}, "notes": ["BoltzTraP2 interpolated the bands from 328 irreducible k-points. The sums over the Fermi surface are at 300 K, without spin–orbit coupling. The plasma frequency is Drude's, unscreened. All electrons are taken to have one mean free path λ, which isn't calculated. Correlations that make electrons heavier are left out."], "values": {"plasma_frequency_eV": 2.55, "rms_fermi_velocity_1e5_m_per_s": 2.52, "resistivity_times_mean_free_path_1e-16_ohm_m2": 20.7, "lowest_plasma_frequency_eV": 1.86, "highest_plasma_frequency_eV": 3.5, "resistivity_times_mean_free_path_along_best_axis_1e-16_ohm_m2": 11.7, "resistivity_times_mean_free_path_along_worst_axis_1e-16_ohm_m2": 36.3}, "structure": {"cell": {"a": 7.136, "b": 4.731, "c": 8.714}, "sites": [["Y", "4c", 0.0094, 0.25, 0.1629], ["Y", "4c", 0.1398, 0.25, 0.585], ["Rh", "4c", 0.2422, 0.25, 0.9139]], "relaxed_in": "r²SCAN", "starting_structure": "a calculated one from the Open Quantum Materials Database"}, "ground_state": {"method": "r²SCAN", "program": "dft", "energy_above_hull_meV_per_atom": 35, "magnetic_order": "none"}, "notes_on_the_results": {"notes": ["The plasma frequency is 3.50 eV along b, 1.95 along a and 1.86 along c, with a root mean square of 2.55. On their own k-mesh, these sums have 0.96 states per eV and atom at the Fermi level.", "The resistivity times λ is 11.7 × 10⁻¹⁶ Ω m² along b, 31.2 along a and 36.3 along c, with a harmonic mean of 20.7."]}, "run_times": {"this_property": ["r²SCAN single point with band energies, 5 runs (12 atoms, 144 k-points): from 10 s (bands at 60 k-points) to 29 s (bands at 320 k-points) on 16 vCPUs (AMD EPYC), summing to 95 s.", "BoltzTraP2, band interpolation and Boltzmann transport, 3 runs (12 atoms, 9 bands): from 3 s (60 irreducible k-points) to 4 s (328 irreducible k-points) on 4 vCPUs (AMD EPYC), summing to 10 s.", "Together these used 26 vCPU-minutes."]}}